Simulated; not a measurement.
{"formula": "La2ZnIrO6", "space_group": "R-3", "property": "magnetic ground state among collinear orders", "method": {"name": "r²SCAN", "program": "The DFT code, and the DFT code for spin–orbit coupling, in r²SCAN's locally collinear form", "known_error": "On insulators without a U in our tests, it told rightly whether a magnet has a net moment or is an antiferromagnet in 124 of 135, missed measured ordered moments by 0.4 μB on average, and gave an order to 9 of 22 that really have none. Its competing phases and elements may have used any of our builds. Put on one zero, their energies agreed within 0.13 meV per atom in nine of ten, but about one magnetic run in fifty ended in another state."}, "notes": ["The moments are spins alone, and a site's is that within a sphere whose radius is about 0.4 of its atom's shortest bond. That holds only a third to three quarters of a 4d or 5d ion's spin.", "The values with spin–orbit coupling rest on a further run, with no atom moved and the spins started along c. All the others leave it out.", "The ground state's two gaps alone don't show whether spin–orbit coupling has inverted the bands.", "The magnetic orders were compared without spin–orbit coupling, which is strong on Ir, and can change which is lowest."], "caution": "Some of these results are doubtful; see the notes after them.", "structure": {"cell": {"a": 5.717, "c": 13.228}, "sites": [["La", "6c", 0, 0, 0.2511], ["Zn", "3a", 0, 0, 0], ["Ir", "3b", 0, 0, 0.5], ["O", "18f", 0.0047, 0.4197, 0.2487]], "relaxed_in": "r²SCAN", "starting_structure": "a calculated one from the Alexandria database"}, "values": {"magnetic_order": "ferromagnetic", "kind_of_order_is_decided_in_this_method": false, "net_moment_μB_per_formula_unit": 1.0, "magnetisation_T": 0.093, "site_moments_μB": {"Ir": 0.47, "O": [0.07, 0.01]}, "with_spin_orbit": {"sizes_of_spin_moments_μB": {"Ir": 0.08}, "net_spin_moment_μB_per_formula_unit": 0.17}, "without_it_on_the_same_k_points": {"sizes_of_spin_moments_μB": {"Ir": 0.47}, "net_spin_moment_μB_per_formula_unit": 1.0}, "list_of_orders": [{"order": "parallel spins", "energy_meV_per_magnetic_atom": 0}, {"order": "spins opposed in half of the Ir–Ir pairs at 5.50 Å, all at 5.52 Å and none at 5.67 Å", "energy_meV_per_magnetic_atom": 2.4}, {"order": "spins opposed in half of the Ir–Ir pairs at 5.50 Å, none at 5.52 Å and none at 5.67 Å", "energy_meV_per_magnetic_atom": 3.0}, {"order": "spins opposed in half of the Ir–Ir pairs at 5.50 Å, all at 5.52 Å and all at 5.67 Å", "energy_meV_per_magnetic_atom": 6.5}, {"order": "spins opposed in all of the Ir–Ir pairs at 5.50 Å, none at 5.52 Å and all at 5.67 Å", "energy_meV_per_magnetic_atom": 8.0}]}, "measured": ["Measured on La2ZnIrO6 (monoclinic double perovskite, P21/c): ordered moment 0.87 μB (for Ir, 1.8 K, neutron powder diffraction)."], "ground_state": {"method": "r²SCAN", "program": "The DFT code, and the DFT code for spin–orbit coupling, in r²SCAN's locally collinear form", "energy_above_hull_meV_per_atom": 25}, "notes_on_the_results": {"notes": ["By their coarse meshes of k-points, the list's energies can be several meV off.", "The runs in the list of orders may have filled the orbitals otherwise than the ground state, in which case their energies don't measure only the coupling of its spins.", "Another structure of this formula, one from the Materials Project in space group P2_1/c, lies 13 meV per atom below the crystal.", "The magnetic order is undecided, since the lowest states are too close to rank with confidence. One of them has opposed spins and no net moment, and the values are for another.", "This is the lowest state found from 15 collinear starts. The list's distances and energies, per Ir, are from rougher runs with fewer k-points, on one structure close to the final one. With the two compared states relaxed and with the full k-points, the best other state (spins opposed in none of the pairs at 5.50 Å, half at 5.52 Å and half at 5.67 Å) lies 1.6 meV per Ir higher.", "Parallel spins gain 38 meV per Ir on leaving the crystal's symmetry, under which the electrons share a degenerate level's orbitals equally. That comes from filling some of those orbitals rather than others, together with the distortion, and mostly from the filling if the atoms hardly move.", "A distortion to a lower symmetry strains the crystal by up to 0.9% and shifts atoms by up to 0.04 Å, which is averaged out in the structure that is given. Before that averaging, Ir has 6 O (2 at 1.99, 2 at 2.00 and 2 at 2.05 Å).", "Without a U, the gap in r²SCAN of a compound with moments on an open d shell can be several times too narrow.", "The two runs' gaps are 0.31 eV with the coupling and 0.09 eV without it. The gap with the coupling is given as it stands, so its difference from the ground state's own gap includes the change of PAW data. The spins' common axis was held where it started, and another may be lower in energy.", "With spin–orbit coupling, Ir's spin density can point many ways within each atom, and r²SCAN has no unique form for that. The run with it takes the locally collinear form, which follows the spin's direction at each point. The gap and Ir's spin can depend strongly on that choice, and on the code. The projected form, which is the DFT code's default and takes only the spin along one axis, tends to give narrower gaps, and the multicollinear form wider ones. None is known to be the most accurate.", "The integral of the spin density's size, whatever its direction, is 1.02 μB per formula unit with the coupling and 1.07 without it."]}}